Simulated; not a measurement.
{"formula": "Li2Sr6Cr2ON8", "space_group": "P-1", "property": "Seebeck coefficient against doping and temperature", "of": {"carriers": "holes"}, "method": {"name": "Boltzmann equation at a constant relaxation time, on r²SCAN's bands with spin–orbit coupling", "program": "The DFT code and BoltzTraP2 26.3.1", "known_error": "In our only tests with gaps over 1 eV in r²SCAN, on three oxides and TiCoSb, whose gaps reach 2.2 eV, it fell short of all 14 measured coefficients, typically by a third."}, "notes": ["BoltzTraP2 interpolated the bands from 373 k-points that symmetry leaves distinct, and misses further points near the edges by about 1 meV.", "Each mass is that of one parabolic band with as many holes and the same conductivity or Seebeck coefficient.", "The values without an axis are for grains of all orientations side by side. In so low a symmetry the axes are the conductivity's principal ones, which are found anew at each doping and temperature.", "While one sign of carrier conducts, the coefficient depends on how the relaxation time changes with energy, and not on its length. The second set of values has scattering in proportion to the density of states, which in doped crystals missed measurements by more, nearly always falling short, and sometimes had the wrong sign.", "Doping only moves the Fermi level in the static crystal's bands, which is crude at 10²¹ per cm³. Phonon drag and polarons are left out, and whether the crystal can be so doped or so heated isn't calculated.", "The remaining notes are on the crystal's structure and ground state.", "The gap in r²SCAN is typically 20 to 30% too narrow, by our tests."], "caution": "Some of these results are doubtful; see the notes after them.", "structure": {"cell": {"a": 6.146, "b": 6.823, "c": 7.523, "alpha": 82.3, "beta": 75.16, "gamma": 70.02}, "sites": [["Li", "2i", 0.2746, 0.9906, 0.0912], ["Sr", "2i", 0.2008, 0.6886, 0.4665], ["Sr", "2i", 0.206, 0.6357, 0.929], ["Sr", "2i", 0.299, 0.1197, 0.6986], ["Cr", "2i", 0.2878, 0.2875, 0.2505], ["O", "1a", 0, 0, 0], ["N", "2i", 0.0348, 0.5096, 0.2656], ["N", "2i", 0.214, 0.0696, 0.3562], ["N", "2i", 0.4217, 0.2444, 0.0208], ["N", "2i", 0.4859, 0.3191, 0.3647]], "relaxed_in": "r²SCAN", "starting_structure": "a measured one from the Crystallography Open Database"}, "values": {"net_doping_per_cm3": [1e+18, 1e+19, 1e+20, 1e+21], "seebeck_coefficient_microvolt_per_K": {"300 K": [706, 508, 312, 127], "600 K": [770, 572, 374, 177], "900 K": [803, 605, 406, 208]}, "seebeck_coefficient_with_scattering_by_density_of_states_microvolt_per_K": {"300 K": [623, 425, 237, 99], "600 K": [735, 537, 341, 157], "900 K": [780, 582, 384, 190]}, "seebeck_coefficient_by_axis_microvolt_per_K": {"best conducting": {"300 K": [706, 508, 313, 126], "600 K": [764, 565, 367, 168], "900 K": [792, 593, 395, 195]}, "second": {"300 K": [697, 499, 305, 131], "600 K": [782, 584, 386, 195], "900 K": [821, 623, 425, 228]}, "third": {"300 K": [717, 518, 319, 121], "600 K": [783, 584, 386, 191], "900 K": [823, 625, 427, 231]}}, "conductivity_over_relaxation_time_1e18_per_ohm_m_s": {"300 K": [0.0095, 0.095, 0.92, 7.7], "600 K": [0.0067, 0.067, 0.67, 6.0], "900 K": [0.0053, 0.053, 0.53, 4.9]}, "conductivity_over_relaxation_time_by_axis_1e18_per_ohm_m_s": {"best conducting": {"300 K": [0.019, 0.19, 1.8, 16], "600 K": [0.013, 0.13, 1.3, 12], "900 K": [0.0099, 0.099, 0.98, 8.9]}, "second": {"300 K": [0.0062, 0.062, 0.6, 4.8], "600 K": [0.0045, 0.045, 0.44, 4.1], "900 K": [0.0038, 0.038, 0.38, 3.6]}, "third": {"300 K": [0.0035, 0.035, 0.35, 2.9], "600 K": [0.0027, 0.027, 0.27, 2.4], "900 K": [0.0023, 0.023, 0.23, 2.2]}}, "fermi_level_below_the_valence_band_top_eV": {"300 K": [-0.15, -0.09, -0.03, 0.05], "600 K": [-0.36, -0.24, -0.12, 0.02], "900 K": [-0.58, -0.4, -0.22, -0.03]}, "conductivity_mass_in_electron_masses": {"300 K": [3.0, 3.0, 3.1, 3.6], "600 K": [4.2, 4.2, 4.2, 4.7], "900 K": [5.3, 5.3, 5.3, 5.7]}, "seebeck_mass_in_electron_masses": {"300 K": [5.2, 5.2, 5.2, 4.8], "600 K": [4.3, 4.3, 4.2, 3.9], "900 K": [3.7, 3.7, 3.6, 3.4]}, "highest_power_factor_over_relaxation_time_1e10_W_per_m_K2_s": {"300 K": 14, "600 K": 19, "900 K": 21}, "doping_at_that_power_factor_per_cm3": {"300 K": 5e+20, "600 K": 9e+20, "900 K": 1e+21}, "seebeck_coefficient_at_that_power_factor_microvolt_per_K": {"300 K": 175, "600 K": 187, "900 K": 208}, "gap_of_these_bands_eV": 2.01}, "ground_state": {"method": "r²SCAN", "program": "dft", "energy_above_hull_meV_per_atom": 0, "magnetic_order": "none"}, "notes_on_the_results": {"notes": ["The bands have a gap of 2.01 eV, against a gap of 2.01 eV without spin–orbit coupling.", "Within 0.3 eV of their top, the valence bands have maxima at the zone-boundary point k = (0.5, 0.5, 0) (one valley), at a point near k = (0.01, −0.08, 0.28) (2 valleys, 0.02 eV lower) and at the zone-boundary point k = (0, 0.5, 0.5) (one valley, 0.23 eV lower). Here k is in the reciprocal axes of the conventional cell. Valleys with a barrier of under 15 meV between them count as one.", "The highest power factor is sought among the dopings of 10¹⁷ to 10²¹ per cm³ that give the coefficient the carriers' own sign, and leave the Fermi level within 0.5 eV of the gap. At 900 K it is still rising at one of those limits."]}, "run_times": {"this_property": ["r²SCAN+SOC single point with band energies, 4 runs (19 atoms, 36 k-points): from 28 s (bands at 32 k-points) to 79 s (bands at 149 k-points) on 16 vCPUs (AMD EPYC), summing to 3.8 min.", "BoltzTraP2, band interpolation and Boltzmann transport (19 atoms, 12 bands, 373 irreducible k-points): 7 s on 4 vCPUs (AMD EPYC).", "BoltzTraP2, band interpolation and search for valleys (19 atoms, 12 bands, 373 irreducible k-points): 4 s on 4 vCPUs (AMD EPYC).", "Together these used 61 vCPU-minutes."]}}